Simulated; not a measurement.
{"material": "amorphous SiO₂/largely crystalline HfO₂ with an oxide layer of 75% Dy and 25% Gd", "family": "dipole layers between amorphous silica and largely crystalline hafnia", "design": {"dopant": "Gd", "codopant": "Dy", "share": 75}, "added_cations_1e14_per_cm2": {"Dy": 5.44, "Gd": 1.81}, "method": "Learned potentials made this structure. NEP89 quenched the two films, and PET-MAD relaxed them, and then, with every mass set to 25 u, melted the middle of the stack at 5000 K, held it at 3200 K for 4.5 ps, cooled it to 1400 K in 9 ps and then to 100 K, and relaxed it. r²SCAN in VASP at 420 eV (PAW, Γ point, dipole correction) then relaxed it for up to 12 steps, towards 0.12 eV/Å. Atoms tagged 0 stayed where the potentials put them, and those tagged 2 moved as one body. A threshold shift is the vacuum step of a blank, which is the same stack with a layer of HfO₂, less this stack's. The learned potential is poor for open 4f shells, so it melted Y in place of Dy, and only the DFT relaxation tells the two apart. There Dy is trivalent, with its 4f electrons held in the core, so their levels are left out of the gap. The learned potential is poor for open 4f shells, so it melted Y in place of Gd, and only the DFT relaxation tells the two apart. There Gd is trivalent, with its 4f electrons held in the core, so their levels are left out of the gap. Our DFT code has no PAW file of Eu, Gd or Yb with 4f in the core, so VASP calculated these cells. The undoped ones are our DFT code's.", "check_against_measurements": "This method missed its check: for six elements, differences between mean shifts were 0.32 V off, where 0.25 was allowed and predicting no change gives 0.44. That supports a large change's direction, and not its size. The other quantities are unchecked. Measured with Dy alone, in other stacks: about −0.25 V from a 1 nm cap, of which an unknown share reached the interface (Van Elshocht et al., Journal of Vacuum Science and Technology B 27, 209, 2009). Measured with Gd alone, in other stacks: about −0.35 V from a cap of unknown dose, though +0.11 V without the gate's silicon overlayer (Caraveo-Frescas et al., Applied Physics Letters, 2012).", "limits": "There is no silicon channel, gate metal or fixed charge, and the layer was put at the interface by hand. The potentials have no explicit long-range electrostatics. PET-MAD's energies favour large dipoles more than r²SCAN's do, so it probably exaggerates differences between layers. The slab's free faces can set its gap. The melt's height is fixed by an assumed volume for each oxide, which the added thickness mostly repeats.", "note": "This is one small glass. Its step scatters from glass to glass by 0.6 to 1.2 V, depending on the layer, so only the mean of many is a prediction. A state's shares are of its weight inside VASP's PAW spheres, and another division would give other shares.", "caution": "Some of these results are doubtful; see the notes after them.", "zero_of_the_shifts": "The blank only adds HfO₂ to HfO₂, which should shift nothing, yet its vacuum step lies 0.26 ± 0.05 V from that of the stack with no layer, for an unknown cause. So the zero of these shifts is unsure by about that much, and those from the blank were mostly more negative than the measured ones.", "threshold_shift_of_all_cells_V": {"mean": -0.451, "standard_error": 0.075, "cells": 128, "mean_from_the_stack_with_no_layer": -0.186}, "r2SCAN": {"vacuum_step_hafnia_less_silica_eV": -0.412, "slab_gap_eV": 4.281, "highest_filled_state_shares": {"O": 0.92, "Si": 0.0, "Hf": 0.04, "Dy": 0.04, "Gd": 0.01}, "lowest_empty_state_shares": {"O": 0.42, "Si": 0.14, "Hf": 0.07, "Dy": 0.35, "Gd": 0.03}, "threshold_shift_V": -1.446, "largest_force_left_eV_per_angstrom": 0.106, "dopants": {"Dy": {"effective_coordination_number": 4.37, "oxygen_bond_angstrom": 2.216, "share_of_its_oxygens_on_Si": 0.56, "share_of_its_oxygens_on_Hf": 0.48}, "Gd": {"effective_coordination_number": 5.68, "oxygen_bond_angstrom": 2.303, "share_of_its_oxygens_on_Si": 0.27, "share_of_its_oxygens_on_Hf": 0.73}}, "Si_O_Si_bridges": 41, "oxygens_on_one_Si": 14, "O_O_bonds": 0}, "structure_from_the_learned_potentials": {"cell_angstrom": [10.5, 10.5, 29.0], "elements": "O O Si O Si O O O O O Si Si O O O O O O O Si O O Si O O O O O Si O O O O Si O Si O Si O O Si O O O Si O O O Si O Si Si Si Si Si O O O O O O O O O Si Si Si Si O Si O Si Hf O O O Hf Hf O O O O O O Hf Hf O O O O O O O O O O O O O O O Hf Hf O O Hf Hf O O Hf Hf O O O Hf O O Hf Hf Hf O Hf O O O O O Hf O O Hf Hf O Hf O O O O Hf Hf O O Hf Hf O Dy O O O Gd O Dy Dy O O O Gd Dy Dy O O O O Dy", "tags": "00010011011110000011101100110101000001010110010010111111110011111000000011221221212122212111122122222211211112222122112211212112221121111212111211111111111111111111", "positions_angstrom": [[3.497, 2.172, 6.106], [4.709, 10.22, 8.433], [0.591, 2.062, 8.468], [7.486, 2.584, 9.221], [2.102, 1.363, 6.116], [1.678, 7.81, 5.008], [0.917, 2.136, 10.052], [3.138, 3.352, 11.106], [9.574, 1.588, 8.125], [8.667, 0.373, 10.243], [6.989, 4.062, 9.582], [9.543, 5.275, 11.19], [5.711, 3.916, 10.648], [1.025, 2.388, 5.451], [9.637, 4.157, 6.199], [4.038, 8.484, 5.66], [7.383, 0.137, 8.075], [5.687, 0.768, 6.266], [4.418, 7.752, 10.961], [4.207, 4.53, 10.954], [10.345, 6.022, 9.976], [10.448, 8.305, 8.741], [4.662, 1.0, 9.482], [8.15, 4.737, 10.462], [1.365, 6.654, 7.389], [8.922, 6.267, 7.82], [7.998, 9.054, 12.184], [2.326, 7.895, 9.696], [2.509, 8.99, 5.766], [10.455, 9.854, 11.85], [2.26, 10.498, 5.241], [3.135, 0.861, 10.177], [4.19, 7.248, 8.037], [8.236, 1.189, 8.943], [9.948, 6.637, 5.474], [6.011, 10.142, 7.408], [7.526, 5.428, 5.78], [3.787, 7.103, 9.599], [5.747, 3.474, 6.181], [4.751, 7.621, 13.737], [4.978, 2.168, 6.721], [6.589, 6.863, 11.989], [10.344, 4.14, 11.918], [4.911, 2.234, 8.364], [9.001, 5.64, 6.328], [8.207, 7.631, 9.978], [5.216, 6.1, 6.141], [1.629, 1.094, 7.665], [4.17, 2.938, 15.133], [0.963, 3.523, 7.828], [5.028, 6.962, 12.33], [9.449, 7.066, 9.103], [10.05, 2.349, 16.198], [2.245, 2.019, 10.994], [7.986, 7.55, 11.604], [3.72, 5.502, 9.758], [4.368, 5.457, 12.266], [2.743, 3.732, 15.031], [6.573, 4.87, 8.234], [2.074, 9.091, 7.319], [4.579, 9.444, 15.994], [5.651, 1.073, 10.715], [1.871, 1.305, 12.381], [8.543, 2.114, 16.786], [8.93, 10.347, 11.755], [6.244, 4.941, 6.627], [4.938, 7.596, 6.669], [1.471, 7.997, 8.314], [6.199, 8.6, 6.941], [1.042, 6.544, 5.79], [1.518, 5.007, 5.506], [0.704, 3.779, 6.226], [9.846, 9.165, 19.795], [4.669, 7.669, 20.048], [6.414, 6.524, 22.176], [9.914, 4.001, 21.986], [6.618, 3.856, 19.77], [8.164, 5.408, 22.468], [8.16, 9.288, 23.922], [6.372, 7.53, 18.258], [6.414, 3.999, 21.985], [7.844, 6.463, 16.275], [2.914, 6.523, 22.178], [1.158, 10.48, 20.431], [4.663, 5.409, 22.468], [1.162, 0.161, 22.454], [8.167, 6.849, 23.988], [9.876, 5.168, 18.128], [9.913, 1.28, 22.168], [0.752, 2.499, 17.27], [6.69, 4.963, 18.147], [8.227, 7.917, 19.926], [4.708, 4.83, 20.144], [4.661, 9.288, 23.926], [4.664, 6.848, 23.991], [1.21, 5.236, 20.387], [6.411, 9.252, 21.973], [4.662, 4.035, 23.937], [9.914, 6.526, 22.166], [4.661, 1.593, 23.983], [9.914, 9.254, 21.971], [6.414, 7.998, 23.559], [2.775, 3.941, 19.846], [4.7, 10.259, 20.166], [2.914, 9.249, 21.972], [8.326, 6.52, 18.297], [7.981, 1.132, 18.574], [6.177, 2.168, 18.756], [9.946, 0.272, 18.466], [1.162, 5.409, 22.467], [9.914, 7.996, 23.553], [1.164, 4.035, 23.939], [1.163, 1.592, 23.985], [3.198, 2.191, 18.979], [2.914, 7.998, 23.559], [2.912, 1.275, 22.167], [2.632, 10.196, 18.326], [3.352, 8.134, 15.227], [9.913, 2.742, 23.566], [6.413, 2.741, 23.565], [2.971, 4.948, 18.115], [1.193, 8.167, 17.395], [8.162, 4.034, 23.941], [6.646, 10.098, 18.034], [2.912, 3.999, 21.983], [1.072, 8.144, 19.559], [0.062, 1.389, 14.982], [4.662, 0.159, 22.453], [1.158, 6.847, 23.989], [6.413, 1.276, 22.17], [6.38, 8.933, 19.826], [1.353, 1.207, 18.832], [8.163, 1.592, 23.987], [2.999, 8.916, 19.877], [8.042, 10.458, 20.301], [7.632, 3.495, 13.749], [8.187, 5.251, 20.299], [1.162, 9.287, 23.925], [9.99, 4.183, 19.875], [8.163, 0.162, 22.453], [3.067, 7.694, 18.155], [0.956, 2.784, 19.988], [4.56, 6.344, 18.335], [2.913, 2.741, 23.562], [4.576, 2.253, 13.686], [9.629, 2.799, 13.395], [8.388, 1.091, 12.657], [9.111, 6.524, 12.176], [1.756, 9.432, 15.989], [4.592, 0.764, 17.873], [1.728, 6.826, 16.002], [6.328, 2.206, 12.519], [6.356, 8.132, 16.196], [2.658, 9.283, 13.559], [4.689, 6.778, 16.328], [5.42, 3.699, 15.779], [2.201, 0.687, 14.694], [1.483, 4.692, 16.445], [2.003, 9.602, 11.623], [9.691, 8.072, 17.826], [3.716, 1.616, 16.043], [9.936, 3.825, 15.458], [8.477, 2.768, 19.676], [7.445, 4.279, 15.876]]}, "structure_after_r2SCAN": {"cell_angstrom": [10.5, 10.5, 29.0], "elements": "O O Si O Si O O O O O Si Si O O O O O O O Si O O Si O O O O O Si O O O O Si O Si O Si O O Si O O O Si O O O Si O Si Si Si Si Si O O O O O O O O O Si Si Si Si O Si O Si Hf O O O Hf Hf O O O O O O Hf Hf O O O O O O O O O O O O O O O Hf Hf O O Hf Hf O O Hf Hf O O O Hf O O Hf Hf Hf O Hf O O O O O Hf O O Hf Hf O Hf O O O O Hf Hf O O Hf Hf O Dy O O O Gd O Dy Dy O O O Gd Dy Dy O O O O Dy", "tags": "00010011011110000011101100110101000001010110010010111111110011111000000011221221212122212111122122222211211112222122112211212112221121111212111211111111111111111111", "positions_angstrom": [[3.497, 2.172, 6.106], [4.709, 10.22, 8.433], [0.591, 2.062, 8.468], [7.493, 2.582, 9.229], [2.102, 1.363, 6.116], [1.678, 7.81, 5.008], [0.924, 2.113, 10.042], [3.14, 3.334, 11.079], [9.574, 1.588, 8.125], [8.68, 0.356, 10.232], [7.0, 4.063, 9.581], [9.576, 5.256, 11.17], [5.721, 3.916, 10.636], [1.025, 2.388, 5.451], [9.637, 4.157, 6.199], [4.038, 8.484, 5.66], [7.383, 0.137, 8.075], [5.687, 0.768, 6.266], [4.447, 7.726, 10.922], [4.209, 4.508, 10.946], [10.366, 6.029, 9.963], [10.448, 8.305, 8.741], [4.678, 0.996, 9.476], [8.184, 4.724, 10.435], [1.365, 6.654, 7.389], [8.922, 6.267, 7.82], [7.963, 9.002, 12.145], [2.328, 7.858, 9.686], [2.509, 8.99, 5.766], [10.444, 9.754, 11.814], [2.26, 10.498, 5.241], [3.159, 0.861, 10.157], [4.19, 7.248, 8.037], [8.236, 1.189, 8.943], [9.948, 6.637, 5.474], [6.011, 10.142, 7.408], [7.526, 5.428, 5.78], [3.787, 7.072, 9.586], [5.747, 3.474, 6.181], [4.847, 7.633, 13.666], [4.978, 2.168, 6.721], [6.601, 6.754, 11.903], [10.418, 4.125, 11.854], [4.911, 2.234, 8.364], [9.001, 5.64, 6.328], [8.203, 7.61, 9.951], [5.216, 6.1, 6.141], [1.629, 1.094, 7.665], [4.259, 2.948, 14.995], [0.963, 3.523, 7.828], [5.054, 6.93, 12.28], [9.458, 7.063, 9.097], [10.148, 2.283, 16.055], [2.256, 2.0, 10.975], [7.981, 7.499, 11.573], [3.732, 5.471, 9.733], [4.348, 5.447, 12.249], [2.859, 3.775, 14.869], [6.573, 4.87, 8.234], [2.074, 9.091, 7.319], [4.738, 9.457, 15.868], [5.705, 1.042, 10.671], [1.855, 1.263, 12.338], [8.648, 2.046, 16.643], [8.929, 10.276, 11.732], [6.244, 4.941, 6.627], [4.938, 7.596, 6.669], [1.471, 7.997, 8.314], [6.199, 8.6, 6.941], [1.042, 6.544, 5.79], [1.518, 5.007, 5.506], [0.704, 3.779, 6.226], [9.999, 9.115, 19.614], [4.804, 7.625, 19.846], [6.587, 6.464, 21.963], [10.087, 3.942, 21.773], [6.796, 3.802, 19.578], [8.336, 5.349, 22.255], [8.332, 9.228, 23.709], [6.533, 7.439, 18.125], [6.587, 3.94, 21.772], [7.982, 6.442, 16.123], [3.086, 6.464, 21.965], [1.305, 10.43, 20.231], [4.836, 5.35, 22.255], [1.335, 0.102, 22.241], [8.34, 6.789, 23.775], [10.031, 5.113, 17.934], [10.086, 1.221, 21.955], [0.895, 2.408, 17.078], [6.9, 4.871, 17.944], [8.387, 7.865, 19.754], [4.884, 4.79, 19.92], [4.834, 9.229, 23.713], [4.836, 6.789, 23.778], [1.368, 5.187, 20.182], [6.583, 9.192, 21.76], [4.834, 3.975, 23.724], [10.086, 6.467, 21.953], [4.834, 1.534, 23.77], [10.086, 9.195, 21.758], [6.587, 7.939, 23.346], [2.937, 3.904, 19.652], [4.875, 10.192, 19.976], [3.086, 9.19, 21.759], [8.474, 6.457, 18.142], [8.15, 1.078, 18.428], [6.36, 2.104, 18.622], [10.103, 0.21, 18.287], [1.335, 5.35, 22.254], [10.086, 7.937, 23.34], [1.337, 3.976, 23.726], [1.336, 1.533, 23.772], [3.345, 2.162, 18.81], [3.086, 7.938, 23.346], [3.085, 1.216, 21.954], [2.802, 10.177, 18.168], [3.511, 8.111, 15.176], [10.086, 2.683, 23.353], [6.586, 2.682, 23.352], [3.107, 4.922, 17.927], [1.302, 8.085, 17.242], [8.335, 3.975, 23.728], [6.845, 10.009, 17.861], [3.084, 3.94, 21.77], [1.231, 8.105, 19.371], [0.112, 1.303, 14.839], [4.834, 0.1, 22.24], [1.331, 6.788, 23.776], [6.586, 1.217, 21.957], [6.543, 8.862, 19.652], [1.513, 1.164, 18.656], [8.336, 1.533, 23.774], [3.158, 8.884, 19.681], [8.219, 10.396, 20.117], [7.747, 3.476, 13.592], [8.358, 5.203, 20.095], [1.334, 9.228, 23.712], [10.156, 4.135, 19.688], [8.336, 0.103, 22.24], [3.218, 7.679, 17.938], [1.114, 2.752, 19.774], [4.685, 6.311, 18.159], [3.086, 2.682, 23.35], [4.624, 2.226, 13.552], [9.712, 2.72, 13.277], [8.416, 1.007, 12.657], [9.122, 6.496, 12.154], [1.888, 9.373, 15.886], [4.766, 0.737, 17.703], [1.869, 6.769, 15.854], [6.408, 2.17, 12.468], [6.549, 8.169, 16.109], [2.75, 9.233, 13.468], [4.877, 6.785, 16.187], [5.546, 3.68, 15.602], [2.284, 0.656, 14.628], [1.573, 4.664, 16.292], [2.007, 9.567, 11.599], [9.821, 8.009, 17.668], [3.802, 1.649, 15.92], [10.035, 3.756, 15.304], [8.657, 2.724, 19.482], [7.571, 4.283, 15.73]]}, "notes_on_the_results": {"known_limit": "Where our DFT code holds a lanthanide's 4f shell in the core, it uses pslibrary's PAW files with an added f projector. That projector was set by agreement with VASP, so a repeat in VASP isn't wholly independent. "}, "run_times": ["melt and quench of 2 cells with the learned potential PET-MAD, 64 runs (164 atoms): 3,601 to 6,739 s each on 4 vCPUs (AMD EPYC).", "r²SCAN relaxation in VASP, 128 runs (164 atoms): 1,107 to 6,938 s each on 16 vCPUs (AMD EPYC, Intel Xeon).", "HSE06 single point in VASP, 4 runs (164 atoms): 1,391 to 2,169 s each on 16 vCPUs (AMD EPYC, Intel Xeon)."]}